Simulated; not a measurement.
{"material": "amorphous SiO₂/largely crystalline HfO₂ with an oxide layer of 50% Ba and 50% Yb", "family": "dipole layers between amorphous silica and largely crystalline hafnia", "design": {"dopant": "Ba", "codopant": "Yb", "share": 50}, "added_cations_1e14_per_cm2": {"Ba": 3.63, "Yb": 3.63}, "method": "Learned potentials made this structure. NEP89 quenched the two films, and PET-MAD relaxed them, and then, with every mass set to 25 u, melted the middle of the stack at 5000 K, held it at 3200 K for 4.5 ps, cooled it to 1400 K in 9 ps and then to 100 K, and relaxed it. r²SCAN in VASP at 420 eV (PAW, Γ point, dipole correction) then relaxed it for up to 12 steps, towards 0.12 eV/Å. Atoms tagged 0 stayed where the potentials put them, and those tagged 2 moved as one body. A threshold shift is the vacuum step of a blank, which is the same stack with a layer of HfO₂, less this stack's. The learned potential is poor for open 4f shells, so it melted Lu in place of Yb, and only the DFT relaxation tells the two apart. There Yb is trivalent, with its 4f electrons held in the core, so their levels are left out of the gap. Our DFT code has no PAW file of Eu, Gd or Yb with 4f in the core, so VASP calculated these cells. The undoped ones are our DFT code's.", "check_against_measurements": "This method missed its check: for six elements, differences between mean shifts were 0.32 V off, where 0.25 was allowed and predicting no change gives 0.44. That supports a large change's direction, and not its size. The other quantities are unchecked. No measured shift was compared for Ba. No measured shift was compared for Yb.", "limits": "There is no silicon channel, gate metal or fixed charge, and the layer was put at the interface by hand. The potentials have no explicit long-range electrostatics. PET-MAD's energies favour large dipoles more than r²SCAN's do, so it probably exaggerates differences between layers. The slab's free faces can set its gap. The melt's height is fixed by an assumed volume for each oxide, which the added thickness mostly repeats.", "note": "This is one small glass. Its step scatters from glass to glass by 0.6 to 1.2 V, depending on the layer, so only the mean of many is a prediction. A state's shares are of its weight inside VASP's PAW spheres, and another division would give other shares.", "zero_of_the_shifts": "The blank only adds HfO₂ to HfO₂, which should shift nothing, yet its vacuum step lies 0.26 ± 0.05 V from that of the stack with no layer, for an unknown cause. So the zero of these shifts is unsure by about that much, and those from the blank were mostly more negative than the measured ones.", "threshold_shift_of_all_cells_V": {"mean": -0.922, "standard_error": 0.08, "cells": 127, "mean_from_the_stack_with_no_layer": -0.654}, "r2SCAN": {"vacuum_step_hafnia_less_silica_eV": 0.025, "slab_gap_eV": 3.984, "highest_filled_state_shares": {"O": 0.9, "Si": 0.0, "Hf": 0.02, "Ba": 0.02, "Yb": 0.06}, "lowest_empty_state_shares": {"O": 0.51, "Si": 0.21, "Hf": 0.13, "Ba": 0.06, "Yb": 0.09}, "threshold_shift_V": -1.315, "largest_force_left_eV_per_angstrom": 0.098, "dopants": {"Ba": {"effective_coordination_number": 5.58, "oxygen_bond_angstrom": 2.743, "share_of_its_oxygens_on_Si": 0.43, "share_of_its_oxygens_on_Hf": 0.61}, "Yb": {"effective_coordination_number": 5.45, "oxygen_bond_angstrom": 2.207, "share_of_its_oxygens_on_Si": 0.2, "share_of_its_oxygens_on_Hf": 0.8}}, "Si_O_Si_bridges": 45, "oxygens_on_one_Si": 6, "O_O_bonds": 0}, "structure_from_the_learned_potentials": {"cell_angstrom": [10.5, 10.5, 29.0], "elements": "O O O Si O Si Si Si Si O O O Si O O Si O O Si O Si O O Si O Si O Si O Si O O O O O Si O O Si O Si O O O O O O Si O O O O O O O Si O Si Si Si Si O Si O O O O O Si O O O O Hf O Hf Hf O O O O O O O O O Hf Hf O O O Hf O Hf O O O O Hf O Hf O O O Hf O Hf Hf O O O O Hf Hf Hf O Hf Hf O Hf O O O Hf Hf Hf O O O Hf O Hf O O O O O O O O Hf O O O Ba Ba Yb O O O Yb O O O Yb O Ba O Yb Ba O O", "tags": "101001111001011111000011000010001111110101010010000100011110101101010100221221221222211121211122222122112111212212211112111122121221112121111222111111111111111111", "positions_angstrom": [[2.8, 5.237, 10.147], [8.64, 5.703, 7.44], [2.2, 9.813, 9.072], [5.654, 4.928, 6.63], [6.681, 10.021, 8.739], [5.897, 0.907, 9.004], [0.481, 2.543, 10.584], [2.709, 6.404, 11.279], [1.594, 4.804, 9.124], [6.353, 4.644, 8.076], [8.553, 8.902, 7.321], [10.062, 3.431, 15.029], [1.719, 0.686, 8.421], [9.484, 2.005, 10.521], [7.234, 6.015, 11.553], [9.325, 0.442, 11.058], [4.542, 0.701, 9.95], [0.102, 0.008, 11.837], [2.967, 1.622, 5.851], [2.766, 3.223, 5.54], [8.082, 9.222, 8.819], [2.188, 3.916, 7.909], [7.897, 7.848, 9.698], [1.866, 1.917, 13.228], [8.873, 7.211, 5.292], [7.969, 4.474, 8.286], [9.904, 9.843, 5.28], [2.728, 4.519, 6.494], [9.278, 4.731, 12.553], [0.227, 0.651, 5.821], [0.451, 7.987, 6.662], [4.494, 1.259, 5.358], [7.144, 3.411, 11.993], [9.099, 10.119, 9.677], [8.362, 4.476, 9.845], [2.87, 8.384, 9.224], [1.482, 1.673, 9.673], [6.356, 8.41, 11.698], [8.563, 2.838, 5.898], [0.893, 2.729, 12.159], [8.208, 5.837, 5.869], [6.773, 1.894, 9.94], [2.876, 1.287, 7.446], [2.944, 1.231, 12.225], [8.455, 3.114, 7.512], [5.592, 3.574, 5.764], [1.902, 6.045, 12.584], [9.53, 8.482, 6.108], [0.432, 0.506, 7.437], [6.58, 5.996, 5.822], [1.726, 0.815, 5.159], [2.09, 7.713, 10.515], [4.114, 5.325, 6.755], [0.811, 6.047, 8.448], [7.326, 1.817, 5.483], [7.737, 7.581, 11.32], [4.152, 9.552, 12.009], [4.26, 0.614, 11.566], [4.833, 8.269, 11.261], [1.43, 6.865, 7.196], [6.92, 1.86, 11.545], [1.761, 5.754, 6.045], [8.117, 4.654, 11.441], [0.509, 4.04, 10.004], [8.563, 4.352, 5.213], [4.219, 6.843, 11.786], [5.712, 1.647, 7.597], [4.437, 8.367, 9.681], [5.797, 2.002, 6.026], [8.876, 8.021, 12.304], [2.737, 7.598, 7.826], [9.898, 2.016, 5.517], [8.29, 3.082, 22.027], [9.764, 10.082, 23.412], [9.272, 10.124, 18.924], [9.766, 3.082, 23.412], [1.927, 8.331, 22.309], [7.084, 8.147, 20.179], [0.56, 4.83, 23.78], [3.04, 6.581, 22.024], [2.495, 3.194, 14.005], [5.761, 6.583, 21.83], [8.619, 1.333, 23.84], [3.368, 4.832, 23.838], [8.288, 6.585, 22.028], [1.892, 3.317, 17.986], [3.035, 4.917, 18.021], [5.687, 6.619, 19.729], [0.559, 8.332, 23.783], [3.227, 10.066, 18.542], [5.76, 10.082, 21.831], [5.136, 10.212, 19.574], [4.313, 9.371, 15.982], [0.689, 6.514, 19.777], [0.513, 3.081, 21.824], [5.808, 1.331, 23.787], [3.042, 3.082, 22.024], [8.619, 8.334, 23.841], [4.514, 3.08, 23.414], [4.545, 1.632, 19.147], [7.177, 1.333, 22.316], [3.367, 1.332, 23.837], [7.037, 4.842, 20.248], [9.034, 5.361, 16.859], [7.179, 4.833, 22.314], [4.166, 4.116, 16.529], [5.717, 3.092, 19.745], [10.326, 1.6, 15.821], [0.511, 10.08, 21.825], [1.6, 8.262, 20.127], [0.511, 6.582, 21.825], [8.62, 4.834, 23.84], [8.152, 8.602, 18.473], [7.175, 8.333, 22.317], [1.929, 4.83, 22.309], [8.561, 0.923, 16.132], [10.385, 7.08, 16.651], [3.351, 8.427, 17.319], [7.941, 0.675, 11.968], [4.511, 10.081, 23.415], [8.76, 8.302, 16.532], [0.854, 0.903, 17.305], [6.54, 9.995, 18.15], [8.417, 4.689, 18.629], [1.928, 1.332, 22.308], [9.764, 6.582, 23.412], [9.473, 2.829, 18.498], [5.808, 4.831, 23.784], [9.907, 4.856, 19.922], [4.512, 6.58, 23.414], [5.763, 3.081, 21.83], [5.859, 5.294, 16.586], [6.885, 6.316, 18.119], [6.468, 6.462, 15.121], [3.366, 8.332, 23.836], [4.579, 4.847, 19.364], [0.559, 1.333, 23.78], [6.905, 1.398, 20.166], [9.64, 7.241, 18.744], [1.52, 1.439, 20.194], [0.694, 3.164, 19.581], [3.039, 10.082, 22.025], [8.288, 10.083, 22.028], [5.807, 8.332, 23.79], [4.894, 4.336, 13.511], [3.375, 1.494, 16.717], [8.459, 4.954, 14.856], [6.672, 3.943, 15.258], [1.421, 6.147, 17.868], [1.422, 8.435, 16.645], [0.702, 4.608, 13.6], [4.196, 6.55, 17.198], [1.94, 4.853, 20.137], [10.463, 6.299, 14.798], [1.019, 10.189, 19.167], [4.577, 8.197, 19.301], [6.715, 9.05, 14.983], [5.491, 1.457, 12.263], [8.008, 1.282, 18.187], [0.65, 8.596, 13.238], [1.12, 0.948, 14.292], [6.857, 3.378, 18.082]]}, "structure_after_r2SCAN": {"cell_angstrom": [10.5, 10.5, 29.0], "elements": "O O O Si O Si Si Si Si O O O Si O O Si O O Si O Si O O Si O Si O Si O Si O O O O O Si O O Si O Si O O O O O O Si O O O O O O O Si O Si Si Si Si O Si O O O O O Si O O O O Hf O Hf Hf O O O O O O O O O Hf Hf O O O Hf O Hf O O O O Hf O Hf O O O Hf O Hf Hf O O O O Hf Hf Hf O Hf Hf O Hf O O O Hf Hf Hf O O O Hf O Hf O O O O O O O O Hf O O O Ba Ba Yb O O O Yb O O O Yb O Ba O Yb Ba O O", "tags": "101001111001011111000011000010001111110101010010000100011110101101010100221221221222211121211122222122112111212212211112111122121221112121111222111111111111111111", "positions_angstrom": [[2.835, 5.238, 10.109], [8.64, 5.703, 7.44], [2.21, 9.815, 9.058], [5.654, 4.928, 6.63], [6.681, 10.021, 8.739], [5.911, 0.915, 9.003], [0.475, 2.547, 10.556], [2.822, 6.412, 11.236], [1.601, 4.809, 9.122], [6.353, 4.644, 8.076], [8.553, 8.902, 7.321], [10.097, 3.554, 14.858], [1.719, 0.686, 8.421], [9.481, 2.007, 10.482], [7.3, 6.028, 11.547], [9.349, 0.445, 11.047], [4.55, 0.72, 9.925], [0.159, 0.065, 11.799], [2.967, 1.622, 5.851], [2.766, 3.223, 5.54], [8.082, 9.222, 8.819], [2.188, 3.916, 7.909], [7.935, 7.823, 9.658], [1.91, 1.953, 13.161], [8.873, 7.211, 5.292], [7.969, 4.474, 8.286], [9.904, 9.843, 5.28], [2.728, 4.519, 6.494], [9.388, 4.751, 12.417], [0.227, 0.651, 5.821], [0.451, 7.987, 6.662], [4.494, 1.259, 5.358], [7.203, 3.421, 11.964], [9.1, 10.117, 9.674], [8.387, 4.474, 9.816], [2.914, 8.405, 9.203], [1.484, 1.684, 9.65], [6.444, 8.446, 11.633], [8.563, 2.838, 5.898], [0.934, 2.753, 12.099], [8.208, 5.837, 5.869], [6.793, 1.9, 9.931], [2.876, 1.287, 7.446], [2.964, 1.198, 12.187], [8.455, 3.114, 7.512], [5.592, 3.574, 5.764], [2.106, 6.06, 12.585], [9.53, 8.482, 6.108], [0.432, 0.506, 7.437], [6.58, 5.996, 5.822], [1.726, 0.815, 5.159], [2.172, 7.722, 10.503], [4.114, 5.325, 6.755], [0.811, 6.047, 8.448], [7.326, 1.817, 5.483], [7.82, 7.588, 11.29], [4.22, 9.539, 11.953], [4.291, 0.614, 11.541], [4.929, 8.286, 11.18], [1.43, 6.865, 7.196], [6.957, 1.87, 11.54], [1.761, 5.754, 6.045], [8.167, 4.657, 11.4], [0.512, 4.046, 9.983], [8.563, 4.352, 5.213], [4.361, 6.828, 11.655], [5.712, 1.647, 7.597], [4.495, 8.406, 9.608], [5.797, 2.002, 6.026], [8.974, 8.057, 12.238], [2.737, 7.598, 7.826], [9.898, 2.016, 5.517], [8.355, 3.199, 21.623], [9.829, 10.198, 23.008], [9.285, 10.241, 18.613], [9.83, 3.198, 23.008], [1.991, 8.448, 21.904], [7.142, 8.23, 19.798], [0.624, 4.946, 23.375], [3.104, 6.698, 21.62], [2.573, 3.24, 13.883], [5.825, 6.7, 21.426], [8.683, 1.45, 23.436], [3.432, 4.948, 23.434], [8.353, 6.701, 21.624], [1.875, 3.484, 17.538], [3.079, 5.037, 17.708], [5.713, 6.734, 19.342], [0.624, 8.449, 23.378], [3.243, 10.15, 18.198], [5.824, 10.198, 21.427], [5.17, 10.318, 19.226], [4.34, 9.389, 15.692], [0.756, 6.619, 19.403], [0.578, 3.198, 21.42], [5.872, 1.448, 23.383], [3.106, 3.198, 21.619], [8.684, 8.45, 23.436], [4.578, 3.197, 23.01], [4.593, 1.737, 18.773], [7.242, 1.45, 21.912], [3.431, 1.449, 23.433], [7.095, 4.94, 19.867], [9.109, 5.503, 16.577], [7.243, 4.949, 21.91], [4.195, 4.279, 16.178], [5.75, 3.196, 19.385], [10.345, 1.767, 15.725], [0.575, 10.197, 21.421], [1.684, 8.345, 19.752], [0.576, 6.699, 21.421], [8.685, 4.951, 23.435], [8.205, 8.71, 18.133], [7.24, 8.45, 21.913], [1.994, 4.947, 21.904], [8.613, 0.987, 15.848], [10.429, 7.206, 16.348], [3.348, 8.503, 17.028], [7.972, 0.679, 11.962], [4.575, 10.198, 23.011], [8.804, 8.392, 16.197], [0.9, 0.982, 17.138], [6.584, 10.087, 17.804], [8.461, 4.762, 18.284], [1.992, 1.449, 21.904], [9.829, 6.699, 23.007], [9.534, 2.904, 18.051], [5.873, 4.948, 23.38], [9.994, 4.945, 19.496], [4.576, 6.697, 23.01], [5.828, 3.198, 21.426], [5.925, 5.35, 16.33], [6.975, 6.419, 17.792], [6.458, 6.518, 14.852], [3.431, 8.448, 23.432], [4.638, 4.916, 19.029], [0.624, 1.449, 23.375], [6.95, 1.518, 19.796], [9.746, 7.428, 18.415], [1.615, 1.582, 19.822], [0.751, 3.254, 19.164], [3.103, 10.199, 21.62], [8.352, 10.199, 21.623], [5.872, 8.448, 23.385], [4.909, 4.438, 13.376], [3.373, 1.553, 16.416], [8.505, 5.094, 14.599], [6.769, 4.022, 15.036], [1.533, 6.331, 17.508], [1.474, 8.524, 16.168], [0.796, 4.65, 13.499], [4.31, 6.665, 17.074], [2.008, 4.945, 19.727], [10.504, 6.397, 14.528], [1.024, 10.289, 18.931], [4.622, 8.346, 19.047], [6.764, 9.118, 14.713], [5.52, 1.46, 12.238], [8.008, 1.361, 17.872], [0.833, 8.693, 13.24], [1.165, 1.038, 14.255], [6.897, 3.478, 17.73]]}, "run_times": ["melt and quench of 2 cells with the learned potential PET-MAD, 64 runs (162 atoms): 2,030 to 5,521 s each on 4 vCPUs (AMD EPYC, Intel Xeon).", "r²SCAN relaxation in VASP, 128 runs (162 atoms): 865 to 6,816 s each on 16 vCPUs (AMD EPYC, Intel Xeon).", "HSE06 single point in VASP, 4 runs (162 atoms): 1,138 to 2,024 s each on 16 vCPUs (AMD EPYC, Intel Xeon)."]}